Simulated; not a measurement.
{"series": "addition to dangling bonds, as the site changes (reaction: N₂(g) → N₂*; crystal: 4H-SiC; face: (000-1) with bilayer steps; cover of the other sites: H)", "what_changes": "the site", "about": "These values are gathered from the members' own records, and the series may have further members that aren't given here. A pair of members is compared in the methods that have both. The methods disagree on it if two put it in opposite orders, each by more than any stated margin, and it's otherwise too close to tell if one is within that margin. Signs are counted likewise. A percentage is null where the mean size is within the margin. Agreement between methods doesn't show that they're right.", "quantities": [{"quantity": "the barrier from the lowest earlier minimum on the surface to the saddle, in eV"}, {"quantity": "the largest rise on the whole way from the reactants to the products, any desorption included, in eV"}, {"quantity": "the saddle's energy from the gas, in eV"}, {"quantity": "the adsorption energy, in eV", "methods_and_checks": ["Plane-wave PAW DFT on slabs in the DFT code, with no zero-point terms. A learned potential proposed the structures, r²SCAN+rVV10 converged them, and any other method is a single point on those. This sort of step missed our check against measurements. Against the measured activation energy of acetylene's sticking on Si(001), with zero-point terms added and the lowest of our mechanisms, r²SCAN+rVV10 was 0.50 eV too low (311% of its size). On the same structures the error was 0.48 eV (302%) in HSE06-D3(BJ), 0.41 eV (255%) in rev-vdW-DF2, 0.01 eV (6%) in RPBE. An apparent activation energy of sticking is only a rough measure of the saddle's energy from the gas. RPBE has no dispersion term, so can put a state that dispersion binds, as it does a large adsorbed molecule, far too high. The methods' agreement is therefore also counted without it."], "members": [{"member": "at an atom of a step's edge and a top atom bonded to it (bare Si and bare C)", "r²SCAN+rVV10": -0.17, "HSE06-D3(BJ)": -0.21, "rev-vdW-DF2": -0.15, "RPBE": 0.11, "ωB97M-V": -0.21}, {"member": "at an atom of a step's edge and the lower terrace's nearest (bare Si and bare C)", "note": "The gas was only found bound by one of the step's own new bonds."}, {"member": "at two neighbouring atoms of a step's edge (bare Si and bare Si)", "note": "Its own record lists a doubt. The program warned of one of its states in RPBE.", "r²SCAN+rVV10": -0.12, "HSE06-D3(BJ)": -0.15, "rev-vdW-DF2": -0.12, "RPBE": 0.04, "ωB97M-V": -0.12}], "agreement": {"margin": 0.03, "all methods but RPBE": {"on_each_member's_sign": {"agree": 2, "disagree": 0}, "on_each_pair's_order": {"agree": 0, "disagree": 0, "too_close_to_tell": 1}}, "all methods": {"on_each_member's_sign": {"agree": 0, "disagree": 2}, "on_each_pair's_order": {"agree": 0, "disagree": 1}}, "HSE06-D3(BJ) against r²SCAN+rVV10": {"on_each_member's_sign": {"agree": 2, "disagree": 0}, "on_each_pair's_order": {"agree": 1, "disagree": 0}, "mean_difference": -0.035, "mean_absolute_difference_as_percent_of_the_mean_size": 24.1, "mean_absolute_difference_in_changes_between_members_as_percent_of_their_mean_size": 20.0}, "rev-vdW-DF2 against r²SCAN+rVV10": {"on_each_member's_sign": {"agree": 2, "disagree": 0}, "on_each_pair's_order": {"agree": 0, "disagree": 0, "too_close_to_tell": 1}, "mean_difference": 0.01, "mean_absolute_difference_as_percent_of_the_mean_size": 6.9, "mean_absolute_difference_in_changes_between_members_as_percent_of_their_mean_size": 40.0}, "ωB97M-V against r²SCAN+rVV10": {"on_each_member's_sign": {"agree": 2, "disagree": 0}, "on_each_pair's_order": {"agree": 1, "disagree": 0}, "mean_difference": -0.02, "mean_absolute_difference_as_percent_of_the_mean_size": 13.8, "mean_absolute_difference_in_changes_between_members_as_percent_of_their_mean_size": 80.0}, "RPBE against r²SCAN+rVV10": {"on_each_member's_sign": {"agree": 0, "disagree": 2}, "on_each_pair's_order": {"agree": 0, "disagree": 1}, "mean_difference": 0.22, "mean_absolute_difference_as_percent_of_the_mean_size": 151.7, "mean_absolute_difference_in_changes_between_members_as_percent_of_their_mean_size": 240.0}}}, {"quantity": "the reaction energy, in eV", "methods_and_checks": ["Plane-wave PAW DFT on slabs in the DFT code, with no zero-point terms. A learned potential proposed the structures, r²SCAN+rVV10 converged them, and any other method is a single point on those. This sort of step missed our check against measurements. Against the measured activation energy of acetylene's sticking on Si(001), with zero-point terms added and the lowest of our mechanisms, r²SCAN+rVV10 was 0.50 eV too low (311% of its size). On the same structures the error was 0.48 eV (302%) in HSE06-D3(BJ), 0.41 eV (255%) in rev-vdW-DF2, 0.01 eV (6%) in RPBE. An apparent activation energy of sticking is only a rough measure of the saddle's energy from the gas. RPBE has no dispersion term, so can put a state that dispersion binds, as it does a large adsorbed molecule, far too high. The methods' agreement is therefore also counted without it."], "members": [{"member": "at an atom of a step's edge and a top atom bonded to it (bare Si and bare C)", "r²SCAN+rVV10": 0.85, "HSE06-D3(BJ)": 0.83, "rev-vdW-DF2": 0.77, "RPBE": 1.3, "ωB97M-V": 1.08}, {"member": "at an atom of a step's edge and the lower terrace's nearest (bare Si and bare C)", "note": "Its own record lists a doubt.", "r²SCAN+rVV10": -0.66, "HSE06-D3(BJ)": -0.79, "rev-vdW-DF2": -0.82, "RPBE": -0.11}, {"member": "at two neighbouring atoms of a step's edge (bare Si and bare Si)", "note": "Its own record lists a doubt. The program warned of one of its states in RPBE.", "r²SCAN+rVV10": -0.5, "HSE06-D3(BJ)": -0.62, "rev-vdW-DF2": -0.66, "RPBE": -0.03, "ωB97M-V": -0.67}], "agreement": {"margin": 0.03, "all methods but RPBE": {"on_each_member's_sign": {"agree": 3, "disagree": 0}, "on_each_pair's_order": {"agree": 3, "disagree": 0}}, "all methods": {"on_each_member's_sign": {"agree": 2, "disagree": 0, "too_close_to_tell": 1}, "on_each_pair's_order": {"agree": 3, "disagree": 0}}, "HSE06-D3(BJ) against r²SCAN+rVV10": {"on_each_member's_sign": {"agree": 3, "disagree": 0}, "on_each_pair's_order": {"agree": 3, "disagree": 0}, "mean_difference": -0.09, "mean_absolute_difference_as_percent_of_the_mean_size": 13.4, "mean_absolute_difference_in_changes_between_members_as_percent_of_their_mean_size": 7.3}, "rev-vdW-DF2 against r²SCAN+rVV10": {"on_each_member's_sign": {"agree": 3, "disagree": 0}, "on_each_pair's_order": {"agree": 3, "disagree": 0}, "mean_difference": -0.133, "mean_absolute_difference_as_percent_of_the_mean_size": 19.9, "mean_absolute_difference_in_changes_between_members_as_percent_of_their_mean_size": 5.3}, "ωB97M-V against r²SCAN+rVV10": {"on_each_member's_sign": {"agree": 2, "disagree": 0}, "on_each_pair's_order": {"agree": 1, "disagree": 0}, "mean_difference": 0.03, "mean_absolute_difference_as_percent_of_the_mean_size": 29.6, "mean_absolute_difference_in_changes_between_members_as_percent_of_their_mean_size": 29.6}, "RPBE against r²SCAN+rVV10": {"on_each_member's_sign": {"agree": 2, "disagree": 0, "too_close_to_tell": 1}, "on_each_pair's_order": {"agree": 3, "disagree": 0}, "mean_difference": 0.49, "mean_absolute_difference_as_percent_of_the_mean_size": 73.1, "mean_absolute_difference_in_changes_between_members_as_percent_of_their_mean_size": 6.6}}}]}